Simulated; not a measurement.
{"formula": "Sr2ZnTeO6", "space_group": "C2/m", "property": "electric field gradients and quadrupole couplings", "method": {"name": "r²SCAN", "program": "dft", "known_error": "In our tests on 74 crystals, 83 quadrupole couplings of various elements lay typically 10% from the measured ones, and within 25% four times in five, though small ones can be far off."}, "notes": ["The gradients are for atoms at rest. Vzz is the tensor's principal value of largest size. A coupling is the size of eQVzz/h, for the isotope's tabulated quadrupole moment Q (Stone, IAEA, INDC(NDS)-0833, 2021). A site's number counts its element's sites in the structure's order.", "Spin–orbit coupling is left out, which can move the gradients at and beside Te. In our tests it moved some heavy elements' by next to nothing, and Bi's in Bi₂Se₃ by over half.", "The remaining notes are on the crystal's structure and ground state.", "The gap of an oxide of Zn, Cd, In or tetravalent Sn in r²SCAN is often half the real one."], "caution": "Some of these results are doubtful; see the notes after them.", "values": {"sites": {"Sr": {"Vzz_1e21_V_per_m2": -2.81, "asymmetry": 0.5, "isotope": "87Sr", "quadrupole_coupling_size_MHz": 20.7, "highest_NQR_line_MHz": 3.38}, "Zn": {"Vzz_1e21_V_per_m2": -0.61, "asymmetry": 0.9, "Vzz_axis": "towards a neighbouring O", "isotope": "67Zn", "quadrupole_coupling_size_MHz": 1.8, "highest_NQR_line_MHz": 0.483}, "Te": {"Vzz_1e21_V_per_m2": -0.38, "asymmetry": 0.58}, "O1": {"Vzz_1e21_V_per_m2": 11.9, "asymmetry": 0.04, "isotope": "17O", "quadrupole_coupling_size_MHz": 7.38, "highest_NQR_line_MHz": 2.21}, "O2": {"Vzz_1e21_V_per_m2": 11.8, "asymmetry": 0.01, "isotope": "17O", "quadrupole_coupling_size_MHz": 7.33, "highest_NQR_line_MHz": 2.2}}}, "structure": {"cell": {"a": 9.71, "b": 5.612, "c": 5.671, "beta": 125.55}, "sites": [["Sr", "4i", 0.2501, 0, 0.7473], ["Zn", "2a", 0, 0, 0], ["Te", "2d", 0, 0.5, 0.5], ["O", "4i", 0.2598, 0, 0.2032], ["O", "8j", 0.03, 0.2588, 0.292]], "relaxed_in": "r²SCAN", "starting_structure": "a calculated one from the Open Quantum Materials Database"}, "ground_state": {"method": "r²SCAN", "program": "dft", "energy_above_hull_meV_per_atom": 6, "magnetic_order": "none"}, "notes_on_the_results": {"notes": ["Where the asymmetry is near 1, Vzz's sign and axis say little."]}, "run_times": {"this_property": ["r²SCAN single point with electric field gradients (10 atoms, 300 k-points): 11 s on 4 vCPUs (AMD EPYC)."]}}